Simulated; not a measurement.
{"formula": "CaPo", "space_group": "Fm-3m", "property": "Seebeck coefficient against doping and temperature", "of": {"carriers": "holes"}, "method": {"name": "Boltzmann equation at a constant relaxation time, on HSE06's bands with spin–orbit coupling, as our own script fitted them to its levels and r²SCAN's", "program": "The DFT code and BoltzTraP2 26.3.1", "known_error": "In our tests on 16 doped crystals with gaps under 1 eV in r²SCAN, it missed 66 measured coefficients by 20 μV/K in the median, and nine in ten by under 70."}, "notes": ["Each mass is that of one parabolic band with as many holes and the same conductivity or Seebeck coefficient.", "While one sign of carrier conducts, the coefficient depends on how the relaxation time changes with energy, and not on its length. The second set of values has scattering in proportion to the density of states, which in doped crystals missed measurements by more, nearly always falling short, and sometimes had the wrong sign.", "The highest power factor is sought among the dopings of 10¹⁷ to 10²¹ per cm³ that give the coefficient the carriers' own sign, and leave the Fermi level within 0.5 eV of the gap.", "Doping only moves the Fermi level in the static crystal's bands, which is crude at 10²¹ per cm³. Phonon drag and polarons are left out, and whether the crystal can be so doped or so heated isn't calculated.", "The remaining notes are on the crystal's structure and ground state.", "Nearly all the compounds of Po from which the hull is built are copies of like elements' compounds, so a missing competing phase is likelier than usual.", "Without spin–orbit coupling, the gap in r²SCAN+rVV10 of a compound of Pb, Bi or Po can be far wider than the real one, as it is in PbTe and Bi₂Te₃.", "With spin–orbit coupling a gap in r²SCAN+rVV10 is usually too narrow, so it needn't be nearer the real one than the gap without."], "caution": "Some of these results are doubtful; see the notes after them.", "structure": {"cell": {"a": 6.502}, "sites": [["Ca", "4a", 0, 0, 0], ["Po", "4b", 0.5, 0.5, 0.5]], "relaxed_in": "r²SCAN+rVV10", "starting_structure": "a calculated one from the Materials Cloud three-dimensional crystals database, as copied in the data set Massive Atomic Diversity"}, "values": {"net_doping_per_cm3": [1e+18, 1e+19, 1e+20, 1e+21], "seebeck_coefficient_microvolt_per_K": {"300 K": [395, 206, 67, null], "600 K": [489, 294, 122, null], "900 K": [543, 348, 166, null]}, "seebeck_coefficient_with_scattering_by_density_of_states_microvolt_per_K": {"300 K": [347, 161, 39, null], "600 K": [435, 242, 78, null], "900 K": [486, 291, 113, null]}, "conductivity_over_relaxation_time_1e18_per_ohm_m_s": {"300 K": [0.082, 0.81, 7.4, null], "600 K": [0.077, 0.76, 7.1, null], "900 K": [0.072, 0.71, 6.7, null]}, "undoped_seebeck_coefficient_microvolt_per_K": {"600 K": -59, "900 K": -61}, "undoped_seebeck_coefficient_with_scattering_by_density_of_states_microvolt_per_K": {"600 K": 436, "900 K": 281}, "undoped_conductivity_over_relaxation_time_1e18_per_ohm_m_s": {"600 K": 5e-05, "900 K": 0.0045}, "undoped_carriers_of_each_sign_per_cm3": {"600 K": 320000000000000.0, "900 K": 3e+16}, "fermi_level_below_the_valence_band_top_eV": {"300 K": [-0.05, 0.02, 0.15, null], "600 K": [-0.16, -0.04, 0.14, null], "900 K": [-0.3, -0.11, 0.11, null]}, "conductivity_mass_in_electron_masses": {"300 K": [0.34, 0.35, 0.38, null], "600 K": [0.37, 0.37, 0.4, null], "900 K": [0.39, 0.39, 0.42, null]}, "seebeck_mass_in_electron_masses": {"300 K": [0.47, 0.47, 0.49, null], "600 K": [0.48, 0.48, 0.5, null], "900 K": [0.5, 0.5, 0.51, null]}, "highest_power_factor_over_relaxation_time_1e10_W_per_m_K2_s": {"300 K": 3.9, "600 K": 11, "900 K": 19}, "doping_at_that_power_factor_per_cm3": {"300 K": 3e+19, "600 K": 8e+19, "900 K": 2e+20}, "seebeck_coefficient_at_that_power_factor_microvolt_per_K": {"300 K": 130, "600 K": 137, "900 K": 138}, "gap_of_these_bands_eV": 1.21}, "ground_state": {"method": "r²SCAN+rVV10", "program": "dft", "energy_above_hull_meV_per_atom": 0, "magnetic_order": "none"}, "notes_on_the_results": {"notes": ["The bands are r²SCAN's, corrected by a fit to HSE06's own levels at 56 k-points. Near the edges the fit misses a point that is left out of it by about 7 meV, on average.", "The bands have a gap of 1.21 eV, against a gap of 0.97 eV in r²SCAN with spin–orbit coupling.", "Within 0.3 eV of their top, the valence bands have maxima at Γ (one valley, shared by 2 bands).", "The sums count the calculated bands' states within 1.2 eV of the band edges, with BoltzTraP2's limit on the Fermi function's argument (fd._FD_XMAX) set to 60. For the second set, our script finds the mean squared velocity at each energy in bins of 0.005 meV, on up to eight randomly shifted k-meshes.", "BoltzTraP2 interpolated the bands from 107 k-points that symmetry leaves distinct, and misses further points near the edges by about 1 meV. As a check, the sums were repeated with those further points in the interpolation, with other random shifts. That changes the given tables of Seebeck coefficients and conductivities by 1% or less, with a coefficient's size taken as at least 86 μV/K and at most 500.", "The undoped values hang on the gap, and the coefficient above all on the assumption that electrons and holes have the same relaxation time. At 600 and 900 K the two sets disagree even in its sign, so the bands alone don't settle it. At 600 and 900 K they hold only for a perfect crystal, since a real one's defects can outnumber so few carriers. At 300 K so few carriers cross the gap that they aren't given.", "A null Seebeck coefficient at one doping is where the Fermi level would lie over 0.5 eV beyond the gap, which wasn't calculated."]}, "run_times": {"this_property": ["r²SCAN single point, 2 runs (2 atoms): 1 s (5×5×5 k-mesh) and 2 s (8×8×8 k-mesh) on 4 vCPUs (Intel Xeon 6975P-C).", "r²SCAN single point with band energies, 3 runs (2 atoms, 5×5×5 k-mesh): from 2 s (bands at 6 k-points) to 3 s (bands at 13 k-points) on 4 vCPUs (Intel Xeon), summing to 8 s.", "r²SCAN+SOC single point with band energies, 6 runs (2 atoms, 5×5×5 k-mesh): from 7 s (bands at 7 k-points) to 21 s (bands at 68 k-points) on 4 vCPUs (Intel Xeon), summing to 74 s.", "Gaussian-process model of a hybrid's correction to the bands, 3 runs: 1 s each on 4 vCPUs (Intel Xeon), summing to 3 s.", "HSE06+SOC single point with band energies, 2 runs (2 atoms, 4×4×4 k-mesh, light settings): 62 s (bands at 20 k-points) and 85 s (bands at 28 k-points) on 16 vCPUs (AMD EPYC).", "BoltzTraP2, band interpolation and Boltzmann transport, 2 runs (2 atoms, 6 bands): 14 s (107 irreducible k-points) and 16 s (143 irreducible k-points) on 4 vCPUs (AMD EPYC).", "BoltzTraP2, band interpolation and search for valleys (2 atoms, 6 bands, 107 irreducible k-points): 12 s on 4 vCPUs (Intel Xeon).", "Together these used 48 vCPU-minutes."]}}